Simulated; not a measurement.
{"series": "A free film of a compound in the phase monoclinic (P2₁/c) with (110) faces, 8 layers of cations thick, at its crystal's own lattice, with 1 × (H2O taken up) on each face of the cell", "what_changes": "the compound", "about": "These values are gathered from the members' own records, and the series may have further members that aren't given here. A pair of members is compared in the methods that have both. The methods disagree on it if two put it in opposite orders, each by more than any stated margin, and it's otherwise too close to tell if one is within that margin. Signs are counted likewise. A percentage is null where the mean size is within the margin. Agreement between methods doesn't show that they're right.", "quantities": [{"quantity": "the mean surface energy of its two faces, against free H2O at 0 K, in J/m²", "methods_and_checks": ["Single points, in VASP unless another code is named, on r²SCAN+rVV10 structures that the learned potential PET-MAD searched, at 0 K with static nuclei. One-shot HSE06 is HSE06's energy and levels on r²SCAN+rVV10's orbitals, without self-consistency. r²SCAN+rVV10's adsorption energies of water, with no vibrations, against 10 heats measured on oxides' powders: 39% off on average (our mark is 25%), and 10 are too large in size; the changes between them are 59% off (mark 50%), and 26 of 33 go the right way. This missed our marks. r²SCAN+rVV10's adsorption energies of water and ammonia, with no vibrations, against 6 from thermal desorption off single faces of TiO2 and MgO: 24% off on average (our mark is 25%), and 5 are too large in size; the changes between them are 40% off (mark 50%), and 6 of 6 go the right way. This met our marks. r²SCAN+rVV10's surface energies with water, against 7 measured on powders: 62% off on average (our mark is 25%), and 0 are too large in size; the changes between them are 92% off (mark 50%), and 13 of 17 go the right way. This missed our marks. A search with twice the effort, from another seed, found a lower form, by over 0.02 J/m², in 3 of 34 films with an ending or moved ions that keep their phase. The largest gain was 0.09 J/m², or 8% of their mean surface energy. The records give the forms so found, but a film with no such start may have missed as much."], "members": [{"member": "HfO2", "r²SCAN+rVV10": 0.999, "r²SCAN": 0.819, "PBEsol": 0.724, "LDA": 0.759, "one-shot HSE06": 0.741}, {"member": "ZrO2", "r²SCAN+rVV10": 0.911, "r²SCAN": 0.746, "PBEsol": 0.655, "LDA": 0.693, "one-shot HSE06": 0.679}, {"member": "Hf0.5Zr0.5O2", "r²SCAN+rVV10": 0.954, "r²SCAN": 0.782, "PBEsol": 0.689, "LDA": 0.724, "one-shot HSE06": 0.71}], "agreement": {"margin": 0.02, "all methods": {"on_each_member's_sign": {"agree": 3, "disagree": 0}, "on_each_pair's_order": {"agree": 3, "disagree": 0}}, "r²SCAN against r²SCAN+rVV10": {"on_each_member's_sign": {"agree": 3, "disagree": 0}, "on_each_pair's_order": {"agree": 3, "disagree": 0}, "mean_difference": -0.172, "mean_absolute_difference_as_percent_of_the_mean_size": 18.1, "mean_absolute_difference_in_changes_between_members_as_percent_of_their_mean_size": 17.0}, "PBEsol against r²SCAN+rVV10": {"on_each_member's_sign": {"agree": 3, "disagree": 0}, "on_each_pair's_order": {"agree": 3, "disagree": 0}, "mean_difference": -0.265, "mean_absolute_difference_as_percent_of_the_mean_size": 27.8, "mean_absolute_difference_in_changes_between_members_as_percent_of_their_mean_size": 21.6}, "LDA against r²SCAN+rVV10": {"on_each_member's_sign": {"agree": 3, "disagree": 0}, "on_each_pair's_order": {"agree": 3, "disagree": 0}, "mean_difference": -0.229, "mean_absolute_difference_as_percent_of_the_mean_size": 24.0, "mean_absolute_difference_in_changes_between_members_as_percent_of_their_mean_size": 25.0}, "one-shot HSE06 against r²SCAN+rVV10": {"on_each_member's_sign": {"agree": 3, "disagree": 0}, "on_each_pair's_order": {"agree": 3, "disagree": 0}, "mean_difference": -0.245, "mean_absolute_difference_as_percent_of_the_mean_size": 25.6, "mean_absolute_difference_in_changes_between_members_as_percent_of_their_mean_size": 29.5}}}, {"quantity": "the film's energy over the compound's usual crystal, against free H2O at 0 K, in meV per cation", "methods_and_checks": ["Single points, in VASP unless another code is named, on r²SCAN+rVV10 structures that the learned potential PET-MAD searched, at 0 K with static nuclei. One-shot HSE06 is HSE06's energy and levels on r²SCAN+rVV10's orbitals, without self-consistency. r²SCAN+rVV10's adsorption energies of water, with no vibrations, against 10 heats measured on oxides' powders: 39% off on average (our mark is 25%), and 10 are too large in size; the changes between them are 59% off (mark 50%), and 26 of 33 go the right way. This missed our marks. r²SCAN+rVV10's adsorption energies of water and ammonia, with no vibrations, against 6 from thermal desorption off single faces of TiO2 and MgO: 24% off on average (our mark is 25%), and 5 are too large in size; the changes between them are 40% off (mark 50%), and 6 of 6 go the right way. This met our marks. r²SCAN+rVV10's surface energies with water, against 7 measured on powders: 62% off on average (our mark is 25%), and 0 are too large in size; the changes between them are 92% off (mark 50%), and 13 of 17 go the right way. This missed our marks. A search with twice the effort, from another seed, found a lower form, by over 0.02 J/m², in 3 of 34 films with an ending or moved ions that keep their phase. The largest gain was 0.09 J/m², or 8% of their mean surface energy. The records give the forms so found, but a film with no such start may have missed as much."], "members": [{"member": "HfO2", "r²SCAN+rVV10": 295.3, "r²SCAN": 242.1, "PBEsol": 214.0, "LDA": 224.2, "one-shot HSE06": 219.0}, {"member": "ZrO2", "r²SCAN+rVV10": 274.0, "r²SCAN": 224.3, "PBEsol": 197.0, "LDA": 208.2, "one-shot HSE06": 204.3}, {"member": "Hf0.5Zr0.5O2", "r²SCAN+rVV10": 284.7, "r²SCAN": 233.3, "PBEsol": 205.5, "LDA": 216.0, "one-shot HSE06": 211.6}], "agreement": {"margin": 3.0, "all methods": {"on_each_member's_sign": {"agree": 3, "disagree": 0}, "on_each_pair's_order": {"agree": 3, "disagree": 0}}, "r²SCAN against r²SCAN+rVV10": {"on_each_member's_sign": {"agree": 3, "disagree": 0}, "on_each_pair's_order": {"agree": 3, "disagree": 0}, "mean_difference": -51.4, "mean_absolute_difference_as_percent_of_the_mean_size": 18.1, "mean_absolute_difference_in_changes_between_members_as_percent_of_their_mean_size": 16.4}, "PBEsol against r²SCAN+rVV10": {"on_each_member's_sign": {"agree": 3, "disagree": 0}, "on_each_pair's_order": {"agree": 3, "disagree": 0}, "mean_difference": -79.2, "mean_absolute_difference_as_percent_of_the_mean_size": 27.8, "mean_absolute_difference_in_changes_between_members_as_percent_of_their_mean_size": 20.2}, "LDA against r²SCAN+rVV10": {"on_each_member's_sign": {"agree": 3, "disagree": 0}, "on_each_pair's_order": {"agree": 3, "disagree": 0}, "mean_difference": -68.5, "mean_absolute_difference_as_percent_of_the_mean_size": 24.1, "mean_absolute_difference_in_changes_between_members_as_percent_of_their_mean_size": 24.9}, "one-shot HSE06 against r²SCAN+rVV10": {"on_each_member's_sign": {"agree": 3, "disagree": 0}, "on_each_pair's_order": {"agree": 3, "disagree": 0}, "mean_difference": -73.0, "mean_absolute_difference_as_percent_of_the_mean_size": 25.7, "mean_absolute_difference_in_changes_between_members_as_percent_of_their_mean_size": 31.0}}}, {"quantity": "the film's gap, in eV", "methods_and_checks": ["Single points, in VASP unless another code is named, on r²SCAN+rVV10 structures that the learned potential PET-MAD searched, at 0 K with static nuclei. One-shot HSE06 is HSE06's energy and levels on r²SCAN+rVV10's orbitals, without self-consistency. The crystals' ionisation energies in HSE06, one-shot or self-consistent, against 9 from photoemission on oxides and GaN: 7% off on average (our mark is 10%), and 3 are too large in size; the changes between them are 71% off (mark 50%), and 24 of 27 go the right way. This missed our marks. A search with twice the effort, from another seed, found a lower form, by over 0.02 J/m², in 3 of 34 films with an ending or moved ions that keep their phase. The largest gain was 0.09 J/m², or 8% of their mean surface energy. The records give the forms so found, but a film with no such start may have missed as much. With hydrogen on the faces, the levels depend on which of several nearly tied arrangements is lowest. In 33 of our first 94 watered films with several forms, those within 0.1 eV of each other differed by over 0.5 eV in the vacuum's step, and by up to 1.9 eV, or 30% of an ionisation energy. One-shot gaps are wider than self-consistent ones by 10% in TiO2, 32% in CeO2, and within 5% of them in our other compounds that had both."], "members": [{"member": "HfO2", "r²SCAN+rVV10": 4.58, "one-shot HSE06": 5.82}, {"member": "ZrO2", "r²SCAN+rVV10": 4.23, "one-shot HSE06": 5.44}, {"member": "Hf0.5Zr0.5O2", "r²SCAN+rVV10": 4.3, "one-shot HSE06": 5.53}], "agreement": {"margin": 0.05, "one-shot HSE06 against r²SCAN+rVV10": {"on_each_member's_sign": {"agree": 3, "disagree": 0}, "on_each_pair's_order": {"agree": 3, "disagree": 0}, "mean_difference": 1.23, "mean_absolute_difference_as_percent_of_the_mean_size": 28.1, "mean_absolute_difference_in_changes_between_members_as_percent_of_their_mean_size": 8.6}}}, {"quantity": "the crystal's ionisation energy through the film's faces, as their mean, in eV", "methods_and_checks": ["Single points, in VASP unless another code is named, on r²SCAN+rVV10 structures that the learned potential PET-MAD searched, at 0 K with static nuclei. One-shot HSE06 is HSE06's energy and levels on r²SCAN+rVV10's orbitals, without self-consistency. The crystals' ionisation energies in HSE06, one-shot or self-consistent, against 9 from photoemission on oxides and GaN: 7% off on average (our mark is 10%), and 3 are too large in size; the changes between them are 71% off (mark 50%), and 24 of 27 go the right way. This missed our marks. A search with twice the effort, from another seed, found a lower form, by over 0.02 J/m², in 3 of 34 films with an ending or moved ions that keep their phase. The largest gain was 0.09 J/m², or 8% of their mean surface energy. The records give the forms so found, but a film with no such start may have missed as much. With hydrogen on the faces, the levels depend on which of several nearly tied arrangements is lowest. In 33 of our first 94 watered films with several forms, those within 0.1 eV of each other differed by over 0.5 eV in the vacuum's step, and by up to 1.9 eV, or 30% of an ionisation energy. One-shot gaps are wider than self-consistent ones by 10% in TiO2, 32% in CeO2, and within 5% of them in our other compounds that had both."], "members": [{"member": "HfO2", "r²SCAN+rVV10": 6.92, "one-shot HSE06": 7.66}, {"member": "ZrO2", "r²SCAN+rVV10": 6.87, "one-shot HSE06": 7.6}, {"member": "Hf0.5Zr0.5O2", "r²SCAN+rVV10": 6.89, "one-shot HSE06": 7.62}], "agreement": {"margin": 0.05, "one-shot HSE06 against r²SCAN+rVV10": {"on_each_member's_sign": {"agree": 3, "disagree": 0}, "on_each_pair's_order": {"agree": 0, "disagree": 0, "too_close_to_tell": 3}, "mean_difference": 0.733, "mean_absolute_difference_as_percent_of_the_mean_size": 10.6, "mean_absolute_difference_in_changes_between_members_as_percent_of_their_mean_size": null}}}, {"quantity": "the energy of the change from the bare film, against free H2O at 0 K, in eV for each (H2O taken up)", "methods_and_checks": ["Single points, in VASP unless another code is named, on r²SCAN+rVV10 structures that the learned potential PET-MAD searched, at 0 K with static nuclei. One-shot HSE06 is HSE06's energy and levels on r²SCAN+rVV10's orbitals, without self-consistency. r²SCAN+rVV10's adsorption energies of water, with no vibrations, against 10 heats measured on oxides' powders: 39% off on average (our mark is 25%), and 10 are too large in size; the changes between them are 59% off (mark 50%), and 26 of 33 go the right way. This missed our marks. r²SCAN+rVV10's adsorption energies of water and ammonia, with no vibrations, against 6 from thermal desorption off single faces of TiO2 and MgO: 24% off on average (our mark is 25%), and 5 are too large in size; the changes between them are 40% off (mark 50%), and 6 of 6 go the right way. This met our marks. r²SCAN+rVV10's surface energies with water, against 7 measured on powders: 62% off on average (our mark is 25%), and 0 are too large in size; the changes between them are 92% off (mark 50%), and 13 of 17 go the right way. This missed our marks. A search with twice the effort, from another seed, found a lower form, by over 0.02 J/m², in 3 of 34 films with an ending or moved ions that keep their phase. The largest gain was 0.09 J/m², or 8% of their mean surface energy. The records give the forms so found, but a film with no such start may have missed as much."], "members": [{"member": "HfO2", "r²SCAN+rVV10": -2.13, "r²SCAN": -1.993, "PBEsol": -1.904, "LDA": -2.27, "one-shot HSE06": -1.831}, {"member": "ZrO2", "r²SCAN+rVV10": -1.925, "r²SCAN": -1.794, "PBEsol": -1.726, "LDA": -2.094, "one-shot HSE06": -1.667}, {"member": "Hf0.5Zr0.5O2", "r²SCAN+rVV10": -2.027, "r²SCAN": -1.893, "PBEsol": -1.815, "LDA": -2.182, "one-shot HSE06": -1.749}], "agreement": {"margin": 0.03, "all methods": {"on_each_member's_sign": {"agree": 3, "disagree": 0}, "on_each_pair's_order": {"agree": 3, "disagree": 0}}, "r²SCAN against r²SCAN+rVV10": {"on_each_member's_sign": {"agree": 3, "disagree": 0}, "on_each_pair's_order": {"agree": 3, "disagree": 0}, "mean_difference": 0.134, "mean_absolute_difference_as_percent_of_the_mean_size": 6.6, "mean_absolute_difference_in_changes_between_members_as_percent_of_their_mean_size": 2.9}, "PBEsol against r²SCAN+rVV10": {"on_each_member's_sign": {"agree": 3, "disagree": 0}, "on_each_pair's_order": {"agree": 3, "disagree": 0}, "mean_difference": 0.212, "mean_absolute_difference_as_percent_of_the_mean_size": 10.5, "mean_absolute_difference_in_changes_between_members_as_percent_of_their_mean_size": 13.2}, "LDA against r²SCAN+rVV10": {"on_each_member's_sign": {"agree": 3, "disagree": 0}, "on_each_pair's_order": {"agree": 3, "disagree": 0}, "mean_difference": -0.155, "mean_absolute_difference_as_percent_of_the_mean_size": 7.6, "mean_absolute_difference_in_changes_between_members_as_percent_of_their_mean_size": 14.1}, "one-shot HSE06 against r²SCAN+rVV10": {"on_each_member's_sign": {"agree": 3, "disagree": 0}, "on_each_pair's_order": {"agree": 3, "disagree": 0}, "mean_difference": 0.278, "mean_absolute_difference_as_percent_of_the_mean_size": 13.7, "mean_absolute_difference_in_changes_between_members_as_percent_of_their_mean_size": 20.0}}}, {"quantity": "the mean surface stress, in N/m", "methods_and_checks": ["Single points, in VASP unless another code is named, on r²SCAN+rVV10 structures that the learned potential PET-MAD searched, at 0 K with static nuclei. One-shot HSE06 is HSE06's energy and levels on r²SCAN+rVV10's orbitals, without self-consistency. It hasn't been checked against measurements. A search with twice the effort, from another seed, found a lower form, by over 0.02 J/m², in 3 of 34 films with an ending or moved ions that keep their phase. The largest gain was 0.09 J/m², or 8% of their mean surface energy. The records give the forms so found, but a film with no such start may have missed as much."], "members": [{"member": "HfO2", "r²SCAN+rVV10": -0.75}, {"member": "ZrO2", "r²SCAN+rVV10": -0.8}, {"member": "Hf0.5Zr0.5O2", "r²SCAN+rVV10": -0.79}]}]}